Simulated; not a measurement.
{"formula": "Zr2Cu2Ga3", "space_group": "Cmcm", "property": "optical response and colour of a metal", "method": {"name": "r²SCAN", "program": "dft", "known_error": "In our tests on 21 metals, its reflectance near 633 nm missed the measured one by 4 percentage points in the median, but by 19 to 28 in copper, TiN and AuAl₂, and in an earlier test by 38 in VN."}, "notes": ["The spectrum is that of independent particles, without local fields or spin–orbit coupling. The free electrons' damping isn't calculated, but taken as 0.1 eV. The transitions between bands are smeared by 0.1 eV, and their lifetimes, which would smooth peaks and dips, are left out.", "A reflectance is a flat surface's at normal incidence, and the colour is that of its mirror reflection in daylight. They and ε are means over polarisations. The film is free-standing and has that mean ε, and the sunlight is AM1.5G. The sphere is far smaller than the wavelength, and a value for a range is a mean over photon energy.", "r²SCAN puts the filled d bands of Cu too high, so any transitions from them begin too low, in a true metal by some tenths of an eV.", "The lowest plasmon is taken as the first energy at which ε₁ rises through zero with an ε₂ under 2, or under 5 if that zero is sharp. The strongest peak of energy loss can lie far higher. Over 8 eV ε₁ often grazes zero, so the plasmon can be many eV wide, and another zero could have counted. Its energy hasn't been tested against measurement."], "structure": {"cell": {"a": 4.035, "b": 17.434, "c": 6.495}, "sites": [["Zr", "4c", 0, 0.0454, 0.25], ["Zr", "4c", 0, 0.8433, 0.25], ["Cu", "8f", 0, 0.3051, 0.5536], ["Ga", "4c", 0, 0.2175, 0.25], ["Ga", "8f", 0, 0.4351, 0.0606]], "relaxed_in": "r²SCAN", "starting_structure": "a calculated one from the Alexandria database"}, "values": {"unscreened_plasma_energy_of_free_electrons_eV": 2.84, "least_unscreened_plasma_energy_over_polarisations_eV": 2.19, "polarisation_of_plasmon_and_onset": "along a", "lowest_plasmon_eV": 15.59, "interband_onset_eV": null, "reflectance_percent": {"450 nm": 47, "550 nm": 51, "633 nm": 55, "650 nm": 55}, "permittivity_at_633_nm": {"ε1": 0.17, "ε2": 22}, "interband_ε2": {"0.5 eV": 45, "0.75 eV": 49, "1 eV": 39, "1.25 eV": 28, "1.5 eV": 23, "2 eV": 21, "3 eV": 12, "5 eV": 13}, "colour_CIELAB": {"L*": 77, "a*": 1, "b*": 5, "C*": 5}, "sunlight_absorbed_by_an_opaque_piece_percent": 45, "daylight_through_a_10_nm_film_percent": 25, "width_of_hyperbolic_range_eV": 0.0, "absorption_of_a_small_sphere_in_water_um2_per_um3": {"400 to 700 nm": 16, "700 to 1350 nm": 5.1}, "mean_interband_ε2_from_800_to_2500_nm": 38}, "ground_state": {"method": "r²SCAN", "program": "dft", "energy_above_hull_meV_per_atom": 9, "magnetic_order": "none"}, "notes_on_the_results": {"notes": ["The free electrons' plasma energy is 2.84 eV (3.6 along a, 2.2 along b and 2.5 along c). The plasmon is given for light polarised along a, where the crystal conducts best. That polarisation's ε₁ first rises through zero at 0.74 eV, but with an ε₂ of 40 that is too damped to count as a plasmon. The lowest zero that is sharp, or has little loss, is the plasmon at 15.59 eV.", "Up to 8 eV, the mean ε₂ of the transitions between bands has local peaks of 49 at 0.7 eV and 14 at 4.1 eV. For light polarised along a, the ε₂ of the transitions between bands is already over 1 at 0.3 eV, the lowest energy that is looked at, so no onset is given. A clear window, in which it stays under 1 just above the plasmon, is looked for only where the plasmon lies under 5 eV.", "At 633 nm, by axis, ε is −1.0 + 16i along a, −0.40 + 27i along b and 1.9 + 24i along c. Depending on the polarisation, it reflects 52% along a, 59% along b and 55% along c, a contrast of 7 points.", "The absorption of a small sphere of it in water has no strong, clear peak between 0.5 and 5 eV, but rises to 42 μm² per μm³ by 5 eV. The sphere's plasmon needs ε₁ near −3.5 and a small ε₂.", "From 1.76 eV to 2.98 eV, ε₁ is negative for one polarisation and positive for another, and that is the widest of several such stretches. But to count as hyperbolic it has to be larger in size than ε₂ in both, and no such range is 0.05 eV wide. Within that stretch it comes nearest at 2.28 eV, where ε is 3.8 + 13i along a, −3.9 + 18i along b and −1.1 + 19i along c."]}, "run_times": {"this_property": ["r²SCAN single point with independent-particle optics (14 atoms, 288 k-points, 191 bands, k·p interpolation between the k-points): 3.2 min on 4 vCPUs (AMD EPYC)."]}}